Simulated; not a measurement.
{"formula": "AgBr", "space_group": "Fm-3m", "property": "relaxed structure and ground state", "method": {"name": "rev-vdW-DF2", "program": "VASP 6.6.1", "in_general": "The crystal is relaxed with density functional theory in VASP, a plane-wave PAW code, using rev-vdW-DF2, a nonlocal van der Waals functional, with spin. DFT starts from a learned potential's guess (PET-MAD or PET-OMat) where that lies near the starting structure, and from the starting structure too where the guess goes far. A few collinear magnetic orders are tried wherever a moment survives, and the relaxation keeps the starting symmetry unless such an order lowers it. All this is at 0 K, for perfectly ordered crystals, without zero-point energy, spin–orbit coupling or a Hubbard U. VASP gives the energies, forces and stresses, and our own optimiser moves the atoms and the cell, with the stress corrected for the finite cutoff."}, "values": {"volume_Å3_per_atom": 23.93, "density_g_per_cm3": 6.52, "formation_energy_eV_per_atom": -0.312, "band_gap_eV": 0.57, "least_direct_gap_eV": 2.43, "magnetic_order": "none"}, "structure": {"cell": {"a": 5.763}, "sites": [["Ag", "4a", 0, 0, 0], ["Br", "4b", 0.5, 0.5, 0.5]], "relaxed_in": "rev-vdW-DF2", "starting_structure": "a measured one from the Crystallography Open Database", "before_relaxation": {"space_group": "Fm-3m", "cell": {"a": 5.772}, "sites": [["Ag", "4a", 0, 0, 0], ["Br", "4b", 0.5, 0.5, 0.5]]}}, "measured": ["Measured at an unlisted temperature: a = 5.772 Å (Hull and Keen, Physical Review B, 1999; COD 9011682). The relaxed volume is 0.5% smaller."], "notes_on_the_results": {"notes": ["Relaxed AgBr: space group Fm-3m, 2 atoms in the primitive cell, 23.93 Å³ per atom, 6.52 g/cm³", "Neighbours: Ag has 6 Br at 2.88 Å [AgBr₆ octahedron]. Br has 6 Ag at 2.88 Å.", "Formation energy: −0.312 eV per atom, from fcc Ag (space group Fm-3m) and solid Br₂ (space group Cmce).", "Magnetism: no moments. No lower state came from starting with parallel or opposed spins.", "Band gap (rev-vdW-DF2): 0.57 eV, indirect, from L to Γ. The least direct gap is 2.43 eV, at Γ."]}, "run_times": {"this_calculation": ["VASP, rev-vdW-DF2 single point, 5 runs: from 10 s (2 atoms, 6×6×6 k-mesh, light settings) to 26 s (4 atoms, 108 k-points, spin-polarised, light settings) on 16 vCPUs (AMD EPYC), summing to 79 s.", "The learned potential PET-OMat, finite-difference Hessian to precondition DFT's relaxation (2 atoms): 10 s on 4 vCPUs (AMD EPYC).", "VASP, rev-vdW-DF2 relaxation (2 atoms, 6×6×6 k-mesh, 3 steps): 25 s on 16 vCPUs (AMD EPYC).", "VASP, rev-vdW-DF2 single point with band energies (2 atoms, 432 k-points, bands at 109 k-points): 24 s on 16 vCPUs (AMD EPYC).", "Together these used 35 vCPU-minutes."]}}